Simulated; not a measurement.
{"formula": "Ti4AlBi2", "space_group": "I4/mcm", "property": "orbital make-up of the electronic states", "method": {"name": "r²SCAN, with Löwdin's projections of the states", "program": "our DFT code", "known_error": "In our tests on 61 crystals, our DFT code and VASP agreed within 0.05 eV on a centre and 1 point on a share nine times in ten, but another choice of orbitals often changes a share by 10 to 60% of itself, and typically moves a centre by 0.1 eV, or by 0.3 for an early metal's d and 0.7 for a metal's p."}, "notes": ["Our DFT code projects the states on free atoms' orbitals, made orthogonal by Löwdin's method, and our own script averages over energy, so counts and shares are approximate.", "A shell's centre is the mean energy of the middle 80% of its filled states, over all its element's atoms, and its marks are the means around their 10% and 90% points. Its count includes its share of the bonds, so a formally empty shell has one too.", "Energies are from the Fermi level, and states are counted down to −17 eV. A shell may have gaps between its marks, so its centre is a mean and needn't be a level. Weight in a distant band can pull a mark far out, and the centre too.", "Densities of states are of both spins, and are converged to about 5%, except beside narrow peaks and in dips. Those at the Fermi level are averaged over about 0.1 eV, so beside a steep edge they take in its tail.", "The rest of the states lies in shells that aren't named, such as most elements' outer s, or in no orbital, as between the atoms. Most metals' empty p shells aren't projected on, so their neighbours' counts and shares take in part of that weight.", "These states are calculated without spin–orbit coupling, which would split Bi 6p.", "The remaining notes are on the crystal's structure and ground state.", "r²SCAN can give a metal moments that are too large, or that the real one lacks, and can choose the wrong order."], "structure": {"cell": {"a": 10.641, "c": 5.044}, "sites": [["Ti", "16k", 0.0867, 0.2072, 0], ["Al", "4a", 0, 0, 0.25], ["Bi", "8h", 0.141, 0.641, 0]], "relaxed_in": "r²SCAN", "starting_structure": "a calculated one, made by putting other elements into a structure from the Materials Project or the Crystallography Open Database and relaxing it with the learned potential PET-OMat"}, "values": {"filled_shells": {"Ti 3d": {"electrons_per_atom": 2.9, "centre_eV": -1.58, "lower_mark_eV": -3.9, "upper_mark_eV": -0.4}, "Al 3p": {"electrons_per_atom": 2.6, "centre_eV": -2.89, "lower_mark_eV": -6.0, "upper_mark_eV": -1.2}, "Bi 6s": {"electrons_per_atom": 1.7, "centre_eV": -11.44, "lower_mark_eV": -12.1, "upper_mark_eV": -8.5}, "Bi 6p": {"electrons_per_atom": 3.8, "centre_eV": -3.11, "lower_mark_eV": -4.9, "upper_mark_eV": -1.3}}, "states_at_the_fermi_level_per_eV_per_atom": 0.52, "mean_states_per_eV_per_atom_in_ranges_from_the_fermi_level": {"−1.5 to 0 eV": 0.8, "−0.3 to 0 eV": 0.48, "0 to 0.3 eV": 0.75, "0 to 1.5 eV": 1.13}, "shares_at_the_fermi_level_percent": {"Ti 3d": 81, "Bi 6p": 8, "Al 3p": 2, "Bi 6s": 1, "the rest": 8}, "states_at_the_fermi_level_per_eV_per_atom_of_its_element": {"Ti 3d": 0.74, "Al 3p": 0.071, "Bi 6s": 0.011, "Bi 6p": 0.15}}, "ground_state": {"method": "r²SCAN", "program": "our DFT code", "energy_above_hull_meV_per_atom": 0, "magnetic_order": "ferromagnetic"}, "notes_on_the_results": {"notes": ["Within 1.5 eV of the Fermi level the density of states, per eV and atom and averaged over about 0.1 eV, is highest (1.67) at +1.40 eV. Within 1.5 eV of the Fermi level it is lowest (0.49) at −0.05 eV."]}, "run_times": {"this_property": ["Our DFT code, r²SCAN single point with density of states (14 atoms, 8×8×8 k-mesh, 15×15×15 k-mesh for the density of states, spin-polarised): 2.0 min on 16 vCPUs (AMD EPYC)."]}}